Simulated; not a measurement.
{"formula": "Mn3O2F6", "space_group": "P-1", "property": "magnetic ground state among collinear orders", "method": {"name": "r²SCAN+U (U = 1.7 eV on Mn)", "program": "dft", "known_error": "On oxides and halides with a U in our tests, it told rightly whether a magnet has a net moment or is an antiferromagnet in 158 of 184, missed measured ordered moments by 0.3 μB on average, and gave an order to 10 of 11 that really have none. Its competing phases and elements may have used any of our builds. Put on one zero, their energies agreed within 0.13 meV per atom in nine of ten, but about one magnetic run in fifty ended in another state."}, "notes": ["The moments are spins alone, and a site's is that within a sphere whose radius is about 0.4 of its atom's shortest bond.", "A label such as Mn1 counts that element's sites, in the structure's order.", "The polarisation is averaged over about 0.1 eV."], "caution": "Some of these results are doubtful; see the notes after them.", "structure": {"cell": {"a": 4.717, "b": 5.41, "c": 9.826, "alpha": 94.87, "beta": 91.21, "gamma": 91.18}, "sites": [["Mn", "1a", 0, 0, 0], ["Mn", "1f", 0.5, 0, 0.5], ["Mn", "2i", 0.0236, 0.2482, 0.7451], ["Mn", "2i", 0.474, 0.2318, 0.2443], ["O", "2i", 0.1754, 0.0239, 0.1762], ["O", "2i", 0.3429, 0.0216, 0.6763], ["F", "2i", 0.1548, 0.7942, 0.421], ["F", "2i", 0.1776, 0.2864, 0.9223], ["F", "2i", 0.2343, 0.5354, 0.6903], ["F", "2i", 0.2789, 0.5052, 0.1883], ["F", "2i", 0.3143, 0.2802, 0.4161], ["F", "2i", 0.3411, 0.8088, 0.9167]], "relaxed_in": "r²SCAN+U (U = 1.7 eV on Mn)", "starting_structure": "a calculated one from the Materials Project"}, "values": {"magnetic_order": "ferromagnetic", "kind_of_order_is_decided_in_this_method": false, "net_moment_μB_per_formula_unit": 11.0, "magnetisation_T": 1.03, "site_moments_μB": {"Mn1": 3.39, "Mn2": 3.42, "Mn3": 3.2, "Mn4": 2.73, "O1": -0.06, "O2": -0.04, "F4": 0.05, "F6": 0.03}, "spin_polarisation_at_fermi_level_percent": 100, "whole_band_gap_of_the_insulating_spin_eV": 3.57, "list_of_orders": [{"order": "parallel spins", "energy_meV_per_magnetic_atom": 0}, {"order": "spins opposed in none of the Mn2–Mn4 pairs at 2.90 Å, all of the Mn1–Mn3 pairs at 2.94 Å, none of the Mn3–Mn4 pairs at 3.47 Å, none at 3.56 Å, none of the Mn2–Mn3 pairs at 3.57 Å and none of the Mn3–Mn4 pairs at 3.63 Å", "energy_meV_per_magnetic_atom": 6.1}, {"order": "spins opposed in all of the Mn2–Mn4 pairs at 2.90 Å, all of the Mn1–Mn3 pairs at 2.94 Å, all of the Mn3–Mn4 pairs at 3.47 Å, all at 3.56 Å, none of the Mn2–Mn3 pairs at 3.57 Å and none of the Mn3–Mn4 pairs at 3.63 Å", "energy_meV_per_magnetic_atom": 7.9}, {"order": "spins opposed in none of the Mn2–Mn4 pairs at 2.90 Å, none of the Mn1–Mn3 pairs at 2.94 Å, none of the Mn3–Mn4 pairs at 3.47 Å, none at 3.56 Å, none of the Mn2–Mn3 pairs at 3.57 Å and all of the Mn3–Mn4 pairs at 3.63 Å", "energy_meV_per_magnetic_atom": 9.5}]}, "ground_state": {"method": "r²SCAN+U", "program": "dft", "energy_above_hull_meV_per_atom": 64}, "notes_on_the_results": {"notes": ["By their coarse meshes of k-points, the list's energies can be several meV off.", "The magnetic order is undecided, since the lowest states are too close to rank with confidence. One of them has opposed spins and no net moment, and the values are for another. The pairs that F bridges at over 140° are Mn–F–Mn at 3.63 Å (141°) and 3.70 Å (141°).", "No state is clearly lower than this one, of those found from 34 collinear starts. The list's distances and energies, per Mn, are from rougher runs with fewer k-points, on the structure relaxed from parallel spins. With the two compared states relaxed and with the full k-points, the best other state (spins opposed in all of the Mn2–Mn4 pairs at 2.90 Å, all of Mn1–Mn3 at 2.94 Å, none of Mn3–Mn4 at 3.47 Å, all at 3.56 Å, all of Mn2–Mn3 at 3.57 Å and all of Mn3–Mn4 at 3.63 Å) lies 0.3 meV per Mn lower. That is so slight that parallel spins are shown by convention. The list leaves out further states, from +8.6 up.", "The best other state, which lay at +14.0 meV per Mn in the rougher runs, has relaxed into a structure that differs from the ground state's by a strain of up to 1.5% and shifts of up to 0.05 Å. A start with parallel spins that is relaxed from there reaches no clearly lower form.", "The electrons with a U may settle in several states, and this is the lowest that a search found in this cell.", "It is a half-metal, with its gap in the minority spin.", "The crystal comes out as a metal with its U, which suits insulators: a U favours moments, and an order of charges or orbitals that would open a gap can be missed."]}}